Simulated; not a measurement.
{"formula": "Ti2Ta", "space_group": "P-1", "property": "Bader charges", "method": {"name": "r²SCAN, with Bader's analysis of the density", "program": "our DFT code", "known_error": "In our tests on over 100 crystals, our DFT code's and VASP's mean charges of an element differed by 0.01 e in the median, and by about 0.3 e at most, in perchlorates, where our DFT code's match a calculation with all the electrons."}, "notes": ["Sites are numbered by element in the order of the structure's list, and are given only where an element's atoms differ by 0.05 e or more.", "A Bader charge is not an oxidation state: in a salt it's usually smaller, and in an alloy it also counts how the atoms share the space.", "Our own script averages the atoms' charges, and gives any maximum of the density on a bond between two like atoms of a non-metal or metalloid to those atoms.", "Electrons between the atoms, as in an electride, count as an atom's unless the density has a maximum there.", "The values leave out spin–orbit coupling."], "caution": "The crystal's structure or ground state is in some doubt; see the notes after the results.", "structure": {"cell": {"a": 2.834, "b": 5.485, "c": 7.135, "alpha": 77.86, "beta": 83.66, "gamma": 77.51}, "sites": [["Ti", "2i", 0.0512, 0.4211, 0.3293], ["Ti", "2i", 0.3815, 0.9, 0.3336], ["Ta", "2i", 0.2497, 0.7549, 0.986]], "relaxed_in": "r²SCAN", "starting_structure": "a calculated one from the Alexandria database"}, "values": {"mean_charges_e": {"Ti": 0.4, "Ta": -0.81}, "charges_of_unlike_sites_e": {"Ti1": 0.3, "Ti2": 0.51}, "mean_basin_volumes_Å3": {"Ti": 15.2, "Ta": 22.5}}, "ground_state": {"method": "r²SCAN", "program": "our DFT code", "energy_above_hull_meV_per_atom": 71, "magnetic_order": "ferrimagnetic", "kind_of_order_is_decided_in_this_method": false}, "notes_on_the_results": {"notes": ["The remaining notes are on the crystal's structure and ground state.", "DFT often gives a metal weak moments that the real one lacks, so this one's may not be real."]}, "run_times": {"this_property": ["Our DFT code, r²SCAN single point with Bader charges (6 atoms, 960 k-points, spin-polarised): 1.8 min on 16 vCPUs (Intel Xeon)."]}}